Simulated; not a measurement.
{"formula": "Cu2HgSiS4", "space_group": "I-42m", "property": "electronic permittivity and Born charges", "method": {"name": "HSE06 perturbation theory, with the ions held, on the structure from r²SCAN", "program": "dft", "known_error": "In our tests of HSE06 on 19 crystals without moments, the electronic permittivity was typically 2% from the measured one, and at worst 35% too low."}, "notes": ["Those differ slightly, which adds to the error of any difference between the runs, and can by itself fail a check.", "The indices and the reflectance, at normal incidence, hold well below the gap and above the vibrations, and the polarisability is by Clausius and Mossotti's relation. A single permittivity is a mean over directions, and the single index and the reflectance follow from the mean electronic permittivity. The principal indices are listed lowest first, and the birefringence is their spread.", "Tensors have x along a and y in the plane of a and b, and a Born tensor is that of the atom at its site's listed position, with a row for each direction of the field.", "The structure's stability wasn't tested in HSE06.", "The values leave out spin–orbit coupling.", "The remaining notes are on the crystal's structure and ground state.", "r²SCAN puts Cu's and Ag's filled d levels too high, so such a compound's gap is typically 0.6 to 1.1 eV too narrow, and can close."], "caution": "Some of these results are doubtful; see the notes after them.", "values": {"electronic_permittivity": 6.84, "refractive_index": 2.62, "principal_refractive_indices": [2.539, 2.653, 2.653], "birefringence": 0.114, "reflectance_below_the_gap": 0.2, "electronic_polarisability_Å3_per_formula_unit": 24.2, "electronic_permittivity_tensor": [[7.04, 0, 0], [0, 7.04, 0], [0, 0, 6.45]], "born_charges_e": [{"site": "Cu", "mean": 0.82, "tensor": [[0.8, -0.09, 0], [0.09, 0.8, 0], [0, 0, 0.84]]}, {"site": "Hg", "mean": 2.66, "tensor": [[2.98, 0, 0], [0, 2.98, 0], [0, 0, 2.01]]}, {"site": "Si", "mean": 2.96, "tensor": [[3.12, 0, 0], [0, 3.12, 0], [0, 0, 2.65]]}, {"site": "S", "mean": -1.81, "tensor": [[-1.93, -0.83, 0.29], [-0.83, -1.93, 0.29], [0.1, 0.1, -1.59]]}]}, "structure": {"cell": {"a": 5.467, "c": 10.276}, "sites": [["Cu", "4d", 0, 0.5, 0.25], ["Hg", "2a", 0, 0, 0], ["Si", "2b", 0, 0, 0.5], ["S", "8i", 0.2167, 0.2167, 0.3692]], "relaxed_in": "r²SCAN", "starting_structure": "a calculated one from the Alexandria database"}, "ground_state": {"method": "r²SCAN", "program": "dft", "energy_above_hull_meV_per_atom": 0, "magnetic_order": "none"}, "notes_on_the_results": {"notes": ["The field's first k-mesh was too coarse, so HSE06's response is from a finer one.", "Where the gap without exact exchange is narrow or closed, as it is here, HSE06's electronic permittivity can be far off."]}, "run_times": {"this_property": ["HSE06 single point (8 atoms, 75 k-points): 19 s on 16 vCPUs (AMD EPYC).", "HSE06 DFPT permittivity and Born charges with their ground state (8 atoms, 75 k-points): 10 min on 16 vCPUs (AMD EPYC).", "HSE06 DFPT permittivity and Born charges with their ground state (8 atoms, 245 k-points): 58 min on 32 vCPUs (AMD EPYC).", "r²SCAN DFPT permittivity and Born charges with their ground state (8 atoms, 75 k-points): 2.2 min on 4 vCPUs (AMD EPYC).", "r²SCAN DFPT permittivity and Born charges with their ground state (8 atoms, 245 k-points, 980-point k-mesh for the density and further k-points of its own for the field's response): 46 s on 16 vCPUs (AMD EPYC).", "Together these used 34 vCPU-hours."]}}